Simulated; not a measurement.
{"step": "PH* → H* + P*", "face": "Cu(111)", "about": "Part of a network of reactions for the thermal atomic layer deposition of Cu on itself. The slab was cut from the crystal at rev-vdW-DF2's lattice (a = 3.608 Å), and is 6.2 Å thick, with its lowest 50% of atoms held. In rev-vdW-DF2's tests of this slab with Cl, CO and an adatom, a finer k-mesh than the energies' moved an energy of adsorption by up to 0.02 eV (1.4%), a wider cell (where the site was the same) by 0.03 eV (2.2%), and more held layers by 0.04 eV (3.0%), where the percentages are of those energies' mean size.", "method": "Plane-wave PAW DFT in our DFT code. rev-vdW-DF2 made the structures and vibrations, from starts that learned potentials proposed, and r²SCAN+rVV10, optB88-vdW and RPBE are single points on those structures. optB88-vdW is close kin to rev-vdW-DF2, so their agreement shows little, and RPBE has no dispersion, so it binds large fragments too weakly. A star marks what is adsorbed. Each fragment is alone in its cell on a clean face, where a film that grows is crowded and rough. Energies are electronic, with no zero-point energy unless they say so. The slab is Cu64, with its lowest 32 atoms held, in a cell of 0.90 nm² by 20 Å, with a dipole correction. Its k-mesh is 2×2 shifted for structures and 4×4 shifted for energies, which are extrapolated from a Gaussian smearing of 0.2 eV. Each energy had a search for lower electronic states. rev-vdW-DF2's also tested for a magnet, and the other methods have spin only where it found one. Wavenumbers are with the slab held still, so by the reduced mass the stretch of a bond to one of its atoms is too low, by up to about half where that atom is much the lighter. Reactants and products are each at their lowest found, and apart, from runs that aren't among those timed here. Atoms count as bonded within 1.22 times the sum of their covalent radii plus 0.1 Å, and hollows of different stacking aren't told apart.", "search": "The learned potential PET-MAD began 18 scans and 40 guesses with the bonds half made, and refined the lowest, which it also tried at 24 other places. Another learned potential climbed from 32 copies of the lowest tops. DFT tried 4 of the lowest paths, and a lower one may exist. Moves between sites and conformers are taken to be faster than the step. One calculator jumped between all these structures, which is the likely cause of any warning on its trajectory's energy.", "known_errors": ["Against 15 barriers of small molecules on Ru, Rh, Ir and NiAl, derived from measurements (three are those of functionals that match molecular beams, one of them RPBE), the mean absolute error was 0.41 eV (46% of the mean size) in rev-vdW-DF2, 0.50 (55%) in r²SCAN+rVV10, 0.35 (39%) in optB88-vdW and 0.16 (18%) in RPBE. On average rev-vdW-DF2 put the 7 from the gas 0.56 eV (77%) too low, the 5 splittings on the surface 0.29 eV (31%) too low and the 3 recombinations 0.28 eV (22%) too high. In rev-vdW-DF2, 29 differences between them of over 0.2 eV (0.87 on average) were 58% off, and 86% had the right sign. So rev-vdW-DF2 missed our pass mark (0.2 eV and 25%, with differences under 50% off and 85% right in sign). RPBE met it. Trends between faces are barely tested. No measured case had a halogen, a precursor or a large ligand, or was on Mo or a silicide.", "A random 162 steps were searched again on PET-MAD alone, about three times as hard and from another seed. In rev-vdW-DF2 its top was over 0.1 eV lower (about 14% of a typical barrier) in 24, and that much higher in 11. Only 10 of the lower ones were converged saddles that lead to the products, and those were at most 0.5 eV lower.", "As a test of the program alone, VASP made r²SCAN+rVV10 single points on the same structures for 1099 steps of smaller fragments without spin. Its barriers differed from our DFT code's by a mean 0.004 eV (0.6% of their mean size), and by at most 0.03."], "outcome": "The top is a saddle that was converged on DFT's forces, with a negative curvature along its mode. DFT relaxations from its two sides gave the structures before and after it. Those could stop at 0.05 eV/Å, so either may be a shelf and no true minimum.", "top_above_the_reactants_eV": {"rev-vdW-DF2": 0.41, "r²SCAN+rVV10": 0.47, "optB88-vdW": 0.45, "RPBE": 0.43, "range": "0.06 eV, 14% of their mean size (0.06 eV without RPBE)"}, "reaction_energy_eV": {"rev-vdW-DF2": -0.08, "r²SCAN+rVV10": -0.11, "optB88-vdW": -0.07, "RPBE": -0.05, "range": "0.06 eV, of values near zero (0.04 eV without RPBE)", "signs": "agree"}, "rates": {"about": "By transition-state theory, at kT/h over the highest in free energy of the top and the two sides, with no tunnelling, diffusion or count of equivalent paths. Where two fragments meet, a constant is per site, and is to be multiplied by both coverages. The adsorbate's atoms vibrate harmonically on a rigid slab, with imaginary modes and those under 50 cm⁻¹ raised to that, which understates the entropy of what is loosely bound.", "°C": [200, 300, 400], "forward": {"rev-vdW-DF2_zero_point_change_to_the_top_eV": -0.08, "rev-vdW-DF2_prefactor_over_the_top_at_300_°C_per_s": "7.4e+12", "log10_rate_constant_per_s": {"rev-vdW-DF2": [9.2, 9.9, 10.4], "r²SCAN+rVV10": [8.6, 9.4, 9.9], "optB88-vdW": [8.9, 9.6, 10.1], "RPBE": [9.0, 9.7, 10.2], "range": [0.6, 0.5, 0.5], "range_without_RPBE": [0.6, 0.5, 0.5]}}, "backward": {"rev-vdW-DF2_zero_point_change_to_the_top_eV": -0.06, "rev-vdW-DF2_prefactor_over_the_top_at_300_°C_per_s": "1.5e+13", "log10_rate_constant_per_s": {"rev-vdW-DF2": [8.4, 9.3, 9.9], "r²SCAN+rVV10": [7.5, 8.5, 9.3], "optB88-vdW": [8.2, 9.1, 9.8], "RPBE": [8.6, 9.5, 10.1], "range": [1.1, 1.0, 0.8], "range_without_RPBE": [0.9, 0.8, 0.6]}}}, "in_rev-vdW-DF2": {"apart": {"PH*": "P to 3 Cu", "H*": "H to 3 Cu", "P*": "P to 3 Cu"}, "along_the_path": {"before": {"eV_against_the_top_on_the_structures_mesh": -0.35, "parting_P1–H2_Å": 1.5, "bonded": "P to 3 Cu; H to 1 Cu"}, "top": {"eV_against_the_top_on_the_structures_mesh": 0.0, "parting_P1–H2_Å": 1.99, "bonded": "P to 3 Cu; H to 1 Cu"}, "after": {"eV_against_the_top_on_the_structures_mesh": -0.41, "parting_P1–H2_Å": 3.47, "bonded": "P to 4 Cu; H to 3 Cu"}}, "at_the_top": {"bonds_to_the_slab_Å": {"P1–Cu(s)": [2.21, 2.27, 2.31], "H2–Cu(s)": [1.65]}, "bader_charge_e": -0.33, "bader_charges_e": {"P1": -0.16, "H2": -0.17}, "work_function_eV": {"clean": 5.02, "with_it": 5.12}, "d_band_centre_of_the_bonded_atoms_when_clean_eV": -2.44, "largest_move_of_a_slab_atom_Å": 0.17, "wavenumbers_cm-1": "723i 133 207 311 560 1225", "structure_Å": "P1 0.00 0.00 1.67; H2 -0.83 -1.74 1.19; Cu(s) -1.14 0.92 0.01; Cu(s) 0.29 -1.51 0.01; Cu(s) 1.51 0.78 0.10"}}, "run_times": ["a search for a fragment's poses with the learned potential PET-MAD (66 atoms): 88 s on 16 vCPUs (Intel Xeon).", "a search for a step's saddles with the learned potential PET-MAD (66 atoms): 665 s on 16 vCPUs (Intel Xeon).", "rev-vdW-DF2 search for a saddle and its ends in our DFT code, with the learned potential PET-MAD choosing the steps, 2 runs (66 atoms): 555 to 693 s each on 16 vCPUs (Intel Xeon).", "rev-vdW-DF2 relaxation of a slab in our DFT code (64 atoms): 33 s on 16 vCPUs (AMD EPYC).", "rev-vdW-DF2 single point on a slab in our DFT code, with a search for lower electronic states, 3 runs (64 to 66 atoms): 17 to 555 s each on 16 vCPUs (AMD EPYC, Intel Xeon).", "r²SCAN+rVV10 single point on a slab in our DFT code, with a search for lower electronic states, 2 runs (64 to 66 atoms): 200 to 232 s each on 16 vCPUs (Intel Xeon).", "optB88-vdW single point on a slab in our DFT code, with a search for lower electronic states, 2 runs (64 to 66 atoms): 35 to 60 s each on 16 vCPUs (AMD EPYC).", "RPBE single point on a slab in our DFT code, with a search for lower electronic states, 2 runs (64 to 66 atoms): 31 to 56 s each on 16 vCPUs (AMD EPYC).", "searches for saddles and their ends with a learned potential, and not DFT (66 atoms): 25 s on one shared H100.", "rev-vdW-DF2 force constants of an adsorbate by finite differences in our DFT code (66 atoms): 228 s on 16 vCPUs (Intel Xeon)."]}